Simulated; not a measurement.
{"formula": "V2TeSe3", "space_group": "P-6m2", "property": "electric field gradients and quadrupole couplings", "method": {"name": "r²SCAN+rVV10", "program": "dft", "known_error": "In our tests on 74 crystals, none a known magnet or with a U, 83 quadrupole couplings lay typically 10% from the measured ones, but small ones can be far off, and in four salts with nearly degenerate d orbitals Fe's Mössbauer splittings were mostly 1.6 to 3 times too large."}, "notes": ["The gradients are for atoms at rest. Vzz is the tensor's principal value of largest size. A coupling is the size of eQVzz/h, for the isotope's tabulated quadrupole moment Q (Stone, IAEA, INDC(NDS)-0833, 2021). A site's number counts its element's sites in the structure's order.", "Spin–orbit coupling is left out, which can move the gradients at and beside Te. In our tests it moved some heavy elements' by next to nothing, and Bi's in Bi₂Se₃ by over half.", "The gradients are those of the magnetic state, whose order, uneven filling of the orbitals or slight distortion can give a site a gradient or an asymmetry that the structure's symmetry forbids. Where it makes a site's atoms differ, the largest is given. An NQR line leaves out the hyperfine field of that order, which would split it.", "The remaining notes are on the crystal's structure and ground state.", "Without a U, r²SCAN+rVV10 can turn an insulating sulfide or selenide with moments into a metal, as r²SCAN did GaV₄S₈ in our tests, though most such metals had no gap in HSE06 either.", "r²SCAN+rVV10 can give a metal moments that are too large, or that the real one lacks, and can choose the wrong order."], "caution": "Some of these results are doubtful; see the notes after them.", "values": {"sites": {"V1": {"Vzz_1e21_V_per_m2": -5.98, "asymmetry": 0.0, "Vzz_axis": "along c", "isotope": "51V", "quadrupole_coupling_size_MHz": 7.51, "highest_NQR_line_MHz": 1.61}, "V2": {"Vzz_1e21_V_per_m2": -3.34, "asymmetry": 0.0, "Vzz_axis": "along c", "isotope": "51V", "quadrupole_coupling_size_MHz": 4.2, "highest_NQR_line_MHz": 0.9}, "V3": {"Vzz_1e21_V_per_m2": -6.22, "asymmetry": 0.0, "Vzz_axis": "along c", "isotope": "51V", "quadrupole_coupling_size_MHz": 7.82, "highest_NQR_line_MHz": 1.68}, "Te": {"Vzz_1e21_V_per_m2": -19.9, "asymmetry": 0.0}, "Se1": {"Vzz_1e21_V_per_m2": -9.74, "asymmetry": 0.0}, "Se2": {"Vzz_1e21_V_per_m2": -9.41, "asymmetry": 0.0}, "Se3": {"Vzz_1e21_V_per_m2": -9.69, "asymmetry": 0.0}}}, "structure": {"cell": {"a": 3.4, "c": 26.221}, "sites": [["V", "1a", 0, 0, 0], ["V", "1b", 0, 0, 0.5], ["V", "2h", "1/3", "2/3", 0.2424], ["Te", "2h", "1/3", "2/3", 0.4312], ["Se", "2g", 0, 0, 0.1827], ["Se", "2g", 0, 0, 0.3021], ["Se", "2h", "1/3", "2/3", 0.0597]], "relaxed_in": "r²SCAN+rVV10", "starting_structure": "a calculated one from the Alexandria database"}, "ground_state": {"method": "r²SCAN+rVV10", "program": "dft", "energy_above_hull_meV_per_atom": 126, "magnetic_order": "ferrimagnetic", "kind_of_order_is_decided_in_this_method": false}, "notes_on_the_results": {"notes": ["By Löwdin's projections, V1's d orbitals hold 3.79 electrons, and dxy + dx²−y² − (dxz + dyz)/2 − dz² is −0.17, with z along the axis of Vzz; V2's d orbitals hold 4.02 electrons, and dxy + dx²−y² − (dxz + dyz)/2 − dz² is −0.04, with z along the axis of Vzz; V3's d orbitals hold 3.79 electrons, and dxy + dx²−y² − (dxz + dyz)/2 − dz² is −0.18, with z along the axis of Vzz. These counts move charge from anions to cations, so they compare only between sites with like neighbours, and to about 0.03 electron. A positive imbalance makes Vzz more positive, but uneven p orbitals, which aren't counted, often outweigh it.", "At Te, Se1, Se2 and Se3, a coarser mesh of k-points may change the gradient by up to a quarter, or by 0.04 × 10²¹ V/m² where it is small.", "The remaining notes are on the crystal's structure and ground state.", "Another structure of this formula, one from OQMD in space group Pm, lies 51 meV per atom below the crystal.", "The magnetic order is undecided, since the lowest states are too close to rank with confidence. Its opposed V moments are equal, as in an antiferromagnet, and it counts as ferrimagnetic only because no symmetry relates their sites."]}, "run_times": {"this_property": ["r²SCAN+rVV10 single point with electric field gradients, 2 runs (12 atoms, spin-polarised): 73 s (450 k-points) and 2.1 min (1,083 k-points) on 16 vCPUs (Intel Xeon).", "r²SCAN+rVV10 single point (12 atoms, 450 k-points, spin-polarised): 1.7 min on 16 vCPUs (Intel Xeon).", "Together these used 80 vCPU-minutes."]}}